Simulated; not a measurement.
{"formula": "La6MgCo2", "space_group": "C2/m", "property": "Bader charges", "method": {"name": "r²SCAN, with Bader's analysis of the density", "program": "our DFT code", "known_error": "In our tests on over 100 crystals, our DFT code's and VASP's mean charges of an element differed by 0.01 e in the median, and by about 0.3 e at most, in perchlorates, where our DFT code's match a calculation with all the electrons."}, "notes": ["Sites are numbered by element in the order of the structure's list, and are given only where an element's atoms differ by 0.05 e or more.", "A Bader charge is not an oxidation state: in a salt it's usually smaller, and in an alloy it also counts how the atoms share the space.", "Our own script averages the atoms' charges, and gives any maximum of the density on a bond between two like atoms of a non-metal or metalloid to those atoms.", "Electrons between the atoms, as in an electride, count as an atom's unless the density has a maximum there.", "The remaining notes are on the crystal's structure and ground state.", "r²SCAN puts the magnetic metals Cr, Fe and Co too low in energy beside many of their compounds, so one that has been made can seem unstable, most of all where that element is among its competing phases."], "values": {"mean_charges_e": {"La": 0.6, "Mg": -0.84, "Co": -1.37}, "charges_of_unlike_sites_e": {"La1": 0.51, "La2": 0.56, "La3": 0.72}, "mean_basin_volumes_Å3": {"La": 29.9, "Mg": 37.1, "Co": 22.4}}, "structure": {"cell": {"a": 11.326, "b": 5.029, "c": 9.237, "beta": 96.71}, "sites": [["La", "4i", 0.0919, 0, 0.37], ["La", "4i", 0.2947, 0, 0.8694], ["La", "4i", 0.3923, 0, 0.3283], ["Mg", "2a", 0, 0, 0], ["Co", "4i", 0.2556, 0, 0.618]], "relaxed_in": "r²SCAN", "starting_structure": "a calculated one from the Alexandria database"}, "ground_state": {"method": "r²SCAN", "program": "our DFT code", "energy_above_hull_meV_per_atom": 66, "magnetic_order": "none"}, "notes_on_the_results": {"notes": ["The remaining notes are on the crystal's structure and ground state.", "Another structure of this formula, one from Alexandria in space group Immm, lies 34 meV per atom below the crystal."]}, "run_times": {"this_property": ["Our DFT code, r²SCAN single point with Bader charges (9 atoms, 360 k-points): 32 s on 16 vCPUs (Intel Xeon)."]}}